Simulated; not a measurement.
{"stack_from_the_bottom_up": "Cu(111) | 3 atomic planes of Ta-terminated rock-salt TaN(111) | Cu(111)", "subject": "The electrical resistance and the adhesion of a thin crystalline layer between two conductors, as at the floor of a via in a chip's wiring.", "series": ["Conductors on both sides of 3 atomic planes of Ta-terminated rock-salt TaN(111) (what changes is the conductor, and with it the match of the lattices)", "Cu(111) | 3 atomic planes of Ta-terminated rock-salt TaN(111) | another conductor (what changes is that conductor, and with it the match of the lattices)", "Films of Ta-terminated rock-salt TaN(111) between two crystals of Cu(111) (what changes is the film's thickness)"], "method": {"structure": "Plane-wave PAW r²SCAN in our DFT code, at 0 K, with a smooth cutoff centred on 510 eV and no spin–orbit coupling. The slab has 157 atoms and 73 Å², with vacuum beyond it and a dipole correction. Its crystals share one plane lattice, at which each bulk was relaxed along the normal. Each lead's outer planes keep that bulk's spacing, and the upper ones move as one block. The rest was relaxed with 12 k-points in the plane and 0.2 eV of Gaussian smearing, without spin.", "search": "The learned potentials PET-MAD-XS and PET-MAD proposed forms, in 360 relaxations and short anneals. Those varied each crystal's translation and twin, and the number of each lead's atoms at its face (by whole formula units), which come from or go to its bulk. 2 of 2 independent searches ended within 0.01 J/m² of PET-MAD's lowest. r²SCAN relaxed 7 forms, and the lowest that kept both leads' crystals whole is given, whose start PET-MAD had put 0.04 J/m² over its own. The faces, their terminations and orientation, and the repeat were chosen, and not searched. The interfaces were kept sharp, so mixing and reaction weren't tried. A separate search, which let N move, follows the structure.", "resistance": "Landauer transmission at zero bias between two semi-infinite perfect crystals, from plane-wave PAW DFT in our DFT code, in r²SCAN, PBEsol and LAK (the meta-GGA of Lebeda, Aschebrock and Kümmel), all on one structure. The junction's potential comes from a slab of 287 atoms, with about 15 Å or more of each crystal, k-points that span 38 Å or more, a Gaussian smearing of 0.1 eV and no search for lower electronic states. Each crystal's potential comes from a bulk run of its own. The plane waves fade out smoothly around 510 eV in r²SCAN, 480 eV in PBEsol and 570 eV in LAK. The conductance per area, G, is averaged over the electrons' energies at 300 K, with the atoms at rest, and is summed over 74 inequivalent k-points in r²SCAN, on a fixed mesh of 12×12. With G₁ and G₂ the perfect crystals' ballistic conductances, the specific resistance is 1/G − (1/G₁ + 1/G₂)/2, a formula that takes the arriving electrons' directions to be randomised. 1 fΩ m² is 10⁻¹⁵ Ω m².", "adhesion": "The work of adhesion parts two materials. A bare lead is left with a perfect, pure face, for which any atoms come from or go to its bulk, and a film stays on its other side. The stack has the same layers from both ends, so only its upper side was parted. Each half keeps the stack's plane lattice, and was shaken and relaxed by r²SCAN, with no search for reconstructions. The energies are single points with 24 k-points and 0.15 eV of smearing, extrapolated to none, each with a search for lower electronic states, which tries other magnetic orders in r²SCAN only. PBEsol and RPBE use r²SCAN's structures, scaled evenly to their own mean volume of the two leads."}, "checks_and_errors": {"resistance": "This method missed its lab check. On sharp joins of 27 pairs of elemental metals, the main method differed from the resistances measured in cold, mostly sputtered multilayers by a factor of 1.8 on average, with 16 too high, and several off by over threefold. A magnet counted by a quarter of the sum of its two spins' resistances. Without the 4 pairs that mix most in those samples the mean factor was 1.6. Where two pairs' measurements differ by over 75%, it ordered them rightly 83% of the time. Through a layer of h-BN it was many orders of magnitude under the one measurement, whose transferred sheet may not have been in clean contact. We found no usable measurement for a conducting liner, a residue or a compound's join. As a second code, SIESTA with TBtrans repeated 88 of our smaller junctions in PBEsol, on the same structures and by the same formula. Of those, 53 had a liner or residue, and 81 were drawn at random. It gave no result on 2 more. It hadn't finished 2 more. Our DFT code's whole resistance differed from SIESTA's by a median 1.9%, and by at most 17%.", "adhesion": "Works of adhesion missed our lab check, on 12 similar pairs, nearly all with Cu. Clean cells at 0 K differed from the measurements, most of which were made hot, by 99% of their size on average (10 too high).", "our_tests_of_these_stacks": "In 12 stacks, longer leads with refined k-points moved the resistance by under 4%, but by 9% through graphene. In eight, denser k-points moved the work by under 1%. Relaxing 4 Å more of each lead moved the work by up to 3%, and the resistance by up to 4% in six joins and by 5, 9 and 21% through three crystalline films. In 11 such stacks drawn at random, a search of twice the effort from another seed found a form over 0.01 J/m² lower once, by 0.08 J/m². The match matters more: Mo(001) | TiN(001) | Mo(001) had about three times the resistance and twice the adhesion with Mo[100] along TiN[110], atom for atom, as with their cube axes aligned, at 8:9 cells.", "limits": "The film has no vacancies or grain boundaries, and its atoms are at rest, so it lacks a real film's own resistivity, and its resistance needn't rise with its thickness. A real liner is often amorphous, off its formula or oxidised. A small repeat has no widely spaced misfit dislocations, and fixes the crystals' orientation and strain. The given work keeps TaN's Ta face ideal, both in the stack and bare, though the bare face is only a local minimum. "}, "layers_in_r²SCAN": {"lower Cu": {"crystal": "fcc", "surface_cells": 13, "principal_strains_in_the_plane_percent": [0.8, 0.8], "strain_along_the_normal_percent": -0.5}, "TaN": {"crystal": "rock salt", "surface_cells": 9, "principal_strains_in_the_plane_percent": [-1.5, -1.5], "height_from_its_lowest_atom_to_its_highest_A": 2.78, "mean_and_largest_distance_of_an_atom_from_its_crystal's_site_A": [0.08, 0.13], "least_angle_between_its_closest_rows_of_metal_atoms_and_those_of_the_crystal_below_deg": 14}, "upper Cu": {"crystal": "fcc", "surface_cells": 13, "principal_strains_in_the_plane_percent": [0.8, 0.8], "strain_along_the_normal_percent": -0.5, "least_angle_between_its_closest_rows_of_metal_atoms_and_those_of_the_crystal_below_deg": 14, "orientation": "the lower lead's, turned by 180° about the normal"}, "atoms_added_to_the_lower_and_the_upper_lead's_perfect_face": [0, 0]}, "resistance": {"by_method": {"r²SCAN": {"specific_resistance_fOhm_m2": 0.995, "conductance_per_fOhm_m2": 0.528, "perfect_crystal's_ballistic_conductance_per_fOhm_m2": 1.11, "percent_of_channels_reflected": 52.6, "change_in_the_resistance_on_every_other_k_point_percent": 0.6}, "PBEsol": {"specific_resistance_fOhm_m2": 1.0, "conductance_per_fOhm_m2": 0.5259, "perfect_crystal's_ballistic_conductance_per_fOhm_m2": 1.11, "percent_of_channels_reflected": 52.7, "change_in_the_resistance_on_every_other_k_point_percent": 1.7}, "LAK": {"specific_resistance_fOhm_m2": 0.983, "conductance_per_fOhm_m2": 0.5317, "perfect_crystal's_ballistic_conductance_per_fOhm_m2": 1.11, "percent_of_channels_reflected": 52.3, "change_in_the_resistance_on_every_other_k_point_percent": 0.1}}, "range_across_methods_as_percent_of_their_mean": 1.8, "what_it_adds_to_a_via_of_10_by_10_nm_in_r²SCAN_ohm": 9.95}, "adhesion": {"TaN | upper Cu": {"work_of_adhesion_J_m2": {"r²SCAN": 4.01, "PBEsol": 4.2, "RPBE": 3.21}, "work_functions_of_the_parted_faces_in_r²SCAN_eV": {"lower half": 5.03, "upper half": 4.82}}}, "other_low_forms": [{"r²SCAN_energy_over_the_given_form_J_m2": 0.02, "atoms_added_to_the_lower_and_the_upper_lead's_perfect_face": [0, -1], "r²SCAN_specific_resistance_fOhm_m2": 1.05}], "bonds_and_charges_in_r²SCAN": {"lower Cu | TaN": {"spacing_of_the_two_first_layers_A": 2.2, "their_ranges_of_heights_A": [0.47, 0.2], "pairs_of_the_two_materials": {"Cu-N": {"shortest_A": 3.45}, "Cu-Ta": {"shortest_A": 2.47, "within_3.32_A": {"per_nm2": 50.6, "mean_A": 2.83}}}, "atoms_at_the_interface": {"lower Cu": {"Cu": {"atoms": 13, "mean_bader_charge_e": -0.24}}, "TaN": {"Ta": {"atoms": 9, "mean_bader_charge_e": 1.28}}}}, "TaN | upper Cu": {"spacing_of_the_two_first_layers_A": 2.2, "their_ranges_of_heights_A": [0.23, 0.5], "pairs_of_the_two_materials": {"N-Cu": {"shortest_A": 3.48}, "Ta-Cu": {"shortest_A": 2.47, "within_3.32_A": {"per_nm2": 50.6, "mean_A": 2.82}}}, "atoms_at_the_interface": {"TaN": {"Ta": {"atoms": 9, "mean_bader_charge_e": 1.29}}, "upper Cu": {"Cu": {"atoms": 13, "mean_bader_charge_e": -0.24}}}}, "the leads' deeper relaxed planes": {"lower Cu": {"Cu": {"atoms": 26, "mean_bader_charge_e": 0.0}}, "upper Cu": {"Cu": {"atoms": 26, "mean_bader_charge_e": 0.0}}}, "net_bader_charge_e_per_nm2": {"lower Cu": -4.4, "TaN": 8.8, "upper Cu": -4.5}}, "notes": ["These values are for the TaN's ideal Ta face. The lowest form that we found with N moved out from beneath such a face (1 N at the lower face, where each plane has 9 sites) is 0.08 J/m² higher in r²SCAN (2% of that interface's work)."], "structure": {"about": "The relaxed slab. Its first 26 atoms and its next 26 are perfect crystal, which the lower and the upper lead continue.", "cell_A": [[9.1866, 0.0, 0.0], [-4.5933, 7.9558, 0.0], [0.0, 0.0, 37.0]], "atoms_A": [["Cu", 4.947, 4.08, 8.553], ["Cu", 4.24, 6.528, 8.553], ["Cu", 8.127, 1.02, 8.553], ["Cu", -1.767, 3.468, 8.553], ["Cu", -2.473, 5.916, 8.553], ["Cu", 1.413, 0.408, 8.553], ["Cu", 0.707, 2.856, 8.553], ["Cu", 0.0, 5.304, 8.553], ["Cu", -0.707, 7.752, 8.553], ["Cu", 3.18, 2.244, 8.553], ["Cu", 2.473, 4.692, 8.553], ["Cu", 1.767, 7.14, 8.553], ["Cu", 5.653, 1.632, 8.553], ["Cu", 3.887, 5.1, 6.5], ["Cu", 3.18, 7.548, 6.5], ["Cu", 7.067, 2.04, 6.5], ["Cu", 6.36, 4.488, 6.5], ["Cu", -3.533, 6.936, 6.5], ["Cu", 0.353, 1.428, 6.5], ["Cu", -0.353, 3.876, 6.5], ["Cu", -1.06, 6.324, 6.5], ["Cu", 2.827, 0.816, 6.5], ["Cu", 2.12, 3.264, 6.5], ["Cu", 1.413, 5.712, 6.5], ["Cu", 5.3, 0.204, 6.5], ["Cu", 4.593, 2.652, 6.5], ["Cu", 5.621, 5.175, 27.87], ["Cu", 6.328, 2.727, 27.87], ["Cu", 7.035, 0.279, 27.87], ["Cu", 3.148, 5.787, 27.87], ["Cu", 3.855, 3.339, 27.87], ["Cu", 4.561, 0.891, 27.87], ["Cu", 0.675, 6.399, 27.87], ["Cu", 1.382, 3.951, 27.87], ["Cu", 2.088, 1.503, 27.87], ["Cu", -1.798, 7.011, 27.87], ["Cu", -1.092, 4.563, 27.87], ["Cu", -0.385, 2.115, 27.87], ["Cu", -4.272, 7.623, 27.87], ["Cu", 4.561, 6.195, 29.924], ["Cu", 5.268, 3.747, 29.924], ["Cu", 5.975, 1.299, 29.924], ["Cu", 2.088, 6.807, 29.924], ["Cu", 2.795, 4.359, 29.924], ["Cu", 3.501, 1.911, 29.924], ["Cu", -0.385, 7.419, 29.924], ["Cu", 0.322, 4.971, 29.924], ["Cu", 1.028, 2.523, 29.924], ["Cu", 1.735, 0.075, 29.924], ["Cu", -2.152, 5.583, 29.924], ["Cu", -1.445, 3.135, 29.924], ["Cu", 8.448, 0.687, 29.924], ["Cu", 8.303, 0.962, 14.827], ["Cu", -1.918, 3.311, 14.831], ["Cu", -2.696, 6.274, 14.759], ["Cu", 1.623, 0.777, 14.748], ["Cu", 0.633, 3.023, 14.828], ["Cu", -0.47, 5.285, 14.772], ["Cu", -0.713, 7.717, 14.362], ["Cu", 3.595, 2.2, 14.759], ["Cu", 2.518, 4.504, 14.806], ["Cu", 1.538, 6.754, 14.757], ["Cu", 5.866, 1.228, 14.754], ["Cu", 5.038, 4.187, 14.809], ["Cu", 4.059, 6.54, 14.81], ["Cu", 7.088, 2.013, 12.685], ["Cu", 6.373, 4.525, 12.725], ["Cu", -3.601, 7.009, 12.657], ["Cu", 0.342, 1.451, 12.682], ["Cu", -0.391, 3.845, 12.685], ["Cu", -1.117, 6.283, 12.531], ["Cu", 2.828, 0.853, 12.538], ["Cu", 2.143, 3.204, 12.719], ["Cu", 1.361, 5.604, 12.655], ["Cu", 5.334, 0.158, 12.535], ["Cu", 4.687, 2.65, 12.66], ["Cu", 3.876, 5.088, 12.714], ["Cu", 3.118, 7.531, 12.723], ["Cu", 6.017, 3.064, 10.613], ["Cu", 5.293, 5.499, 10.634], ["Cu", 9.162, -0.002, 10.61], ["Cu", -0.712, 2.439, 10.606], ["Cu", -1.421, 4.86, 10.58], ["Cu", -2.145, 7.337, 10.566], ["Cu", 1.743, 1.837, 10.582], ["Cu", 1.059, 4.25, 10.61], ["Cu", 0.355, 6.702, 10.566], ["Cu", 4.248, 1.23, 10.567], ["Cu", 3.53, 3.663, 10.634], ["Cu", 2.821, 6.108, 10.633], ["Cu", 6.729, 0.613, 10.582], ["Ta", -2.304, 5.04, 16.975], ["Ta", 3.857, 5.079, 17.007], ["Ta", 0.875, 5.086, 16.958], ["Ta", -0.736, 7.801, 16.825], ["Ta", -3.818, 7.706, 16.952], ["Ta", 2.371, 7.762, 16.964], ["Ta", 5.359, 2.489, 16.963], ["Ta", 2.316, 2.477, 16.971], ["Ta", -0.726, 2.435, 17.023], ["N", -2.215, 6.861, 18.122], ["N", 3.844, 6.816, 18.265], ["N", 0.746, 6.892, 18.118], ["N", 3.859, 1.561, 18.217], ["N", 0.853, 1.536, 18.212], ["N", 6.867, 1.59, 18.212], ["N", 5.343, 4.202, 18.306], ["N", 2.371, 4.185, 18.307], ["N", -0.701, 4.257, 18.157], ["Ta", -0.728, 5.992, 19.437], ["Ta", 5.435, 6.023, 19.464], ["Ta", 2.249, 5.993, 19.454], ["Ta", 5.399, 0.645, 19.46], ["Ta", 2.358, 0.618, 19.455], ["Ta", 8.45, 0.684, 19.379], ["Ta", 6.956, 3.372, 19.462], ["Ta", 3.862, 3.281, 19.605], ["Ta", 0.762, 3.32, 19.475], ["Cu", -0.569, 2.139, 21.581], ["Cu", -4.154, 7.755, 21.577], ["Cu", 5.864, 4.767, 21.699], ["Cu", 6.085, 2.339, 21.63], ["Cu", 7.096, 0.095, 21.572], ["Cu", 3.604, 5.754, 21.603], ["Cu", 3.847, 3.34, 22.07], ["Cu", 4.095, 0.881, 21.695], ["Cu", 0.604, 6.594, 21.635], ["Cu", 1.598, 4.357, 21.702], ["Cu", 1.877, 1.894, 21.63], ["Cu", -1.935, 6.852, 21.633], ["Cu", -0.892, 4.517, 21.632], ["Cu", -1.507, 3.117, 23.693], ["Cu", 8.444, 0.68, 23.687], ["Cu", 4.659, 6.197, 23.74], ["Cu", 5.307, 3.704, 23.895], ["Cu", 5.929, 1.194, 23.746], ["Cu", 2.126, 6.755, 23.69], ["Cu", 2.798, 4.409, 23.899], ["Cu", 3.445, 1.885, 23.894], ["Cu", -0.422, 7.394, 23.765], ["Cu", 0.313, 5.005, 23.769], ["Cu", 0.96, 2.603, 23.749], ["Cu", 1.747, 0.125, 23.693], ["Cu", -2.124, 5.561, 23.767], ["Cu", 6.701, 4.154, 25.846], ["Cu", 7.384, 1.694, 25.782], ["Cu", 3.503, 7.211, 25.781], ["Cu", 4.221, 4.777, 25.857], ["Cu", 4.919, 2.289, 25.857], ["Cu", 1.032, 7.801, 25.809], ["Cu", 1.715, 5.39, 25.847], ["Cu", 2.415, 2.928, 25.858], ["Cu", 3.136, 0.454, 25.844], ["Cu", -0.744, 5.986, 25.836], ["Cu", -0.055, 3.54, 25.812], ["Cu", 0.664, 1.092, 25.783], ["Cu", -3.206, 6.612, 25.81]]}, "forms_with_N_moved_into_an_interface": {"method": "A separate search moved N from the plane just beneath either Ta face into the interface, and left vacancies. An N counts as moved if it ends beyond the outer Ta plane's mean height. In 270 relaxations, the learned potentials PET-MAD-XS and PET-MAD varied how many moved, their places and the crystals' translation. r²SCAN relaxed their lowest form for 2 counts of moved N. The share between the two faces is the potentials' choice, and an energy covers both. N wasn't taken from deeper planes or dissolved in a neighbour, so a lower form may well exist, and no barrier was calculated. The single points, transmissions and partings are made as for the given form, and the last two only where this one is lower.", "r²SCAN_energy_over_the_lowest_ideal_form_on_the_relaxations'_k_points_J_m2": {"1 N at the lower face and 0 at the upper": 0.09, "1 N at the lower face and 1 at the upper": 0.13}, "the_lowest": {"form": "At lower Cu | TaN, 1 N, for a plane's 9, lies 1.1 Å beyond the mean height of the TaN's outer Ta plane, and 2.1 Å from the nearest atom (Cu) of the other material.", "single_point_energy_over_the_given_form_J_m2": {"r²SCAN": 0.08, "PBEsol": 0.13, "RPBE": 0.09}}}, "run_times": ["r²SCAN relaxation of a bulk crystal, in our DFT code, 2 runs (1 to 2 atoms): 4 to 6 s each on 8 vCPUs (AMD EPYC).", "r²SCAN relaxation of the bulk crystals on their common plane lattice, in our DFT code (2 atoms): 31 s on 8 vCPUs (AMD EPYC).", "search for the stack's forms with the learned potentials PET-MAD-XS and PET-MAD, 2 runs (157 atoms): 849 to 1,066 s each on 16 vCPUs (AMD EPYC).", "r²SCAN relaxation of the stack, in our DFT code, 7 runs (155 to 157 atoms): 26 to 48 s each on one H200.", "r²SCAN single point of a strained bulk crystal, in our DFT code (1 atoms): 18 s on 8 vCPUs (AMD EPYC).", "r²SCAN single point, in our DFT code, 4 runs (65 to 157 atoms): 31 to 121 s each on one H200.", "r²SCAN relaxation of one of the parted halves, in our DFT code, 2 runs (65 to 92 atoms): 10 to 15 s each on one H200.", "PBEsol relaxation of a bulk crystal, in our DFT code (1 atoms): 6 s on 8 vCPUs (AMD EPYC).", "PBEsol single point, in our DFT code, 3 runs (65 to 157 atoms): 22 to 50 s each on one H200.", "RPBE relaxation of a bulk crystal, in our DFT code (1 atoms): 6 s on 8 vCPUs (AMD EPYC).", "RPBE single point, in our DFT code, 3 runs (65 to 157 atoms): 20 to 49 s each on one H200.", "r²SCAN transmission in our DFT code (287 atoms): 152 s on one H200.", "PBEsol transmission in our DFT code (287 atoms): 136 s on one H200.", "LAK transmission in our DFT code (287 atoms): 197 s on one H200.", "r²SCAN transmission in our DFT code (286 atoms): 158 s on one H100.", "search for forms with N moved into an interface with the learned potentials PET-MAD-XS and PET-MAD (157 atoms): 646 s on 16 vCPUs (Intel Xeon).", "r²SCAN relaxation of the stack, in our DFT code, 2 runs (157 atoms): 36 to 44 s each on one H100.", "r²SCAN single point, in our DFT code (157 atoms): 109 s on one H100.", "PBEsol single point, in our DFT code (157 atoms): 62 s on one H100.", "RPBE single point, in our DFT code (157 atoms): 63 s on one H100."]}